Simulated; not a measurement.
{"formula": "K8In11", "space_group": "R-3c", "property": "band gap", "method": {"name": "HSE06, without phonons or spin–orbit coupling", "program": "dft", "known_error": "In our tests HSE06 closed several narrow gaps, of up to 0.3 eV, and an optical one of 0.75 eV. A zero can also be false where the real crystal has a lower symmetry."}, "structure": {"cell": {"a": 10.021, "c": 50.842}, "sites": [["K", "12c", 0, 0, 0.0795], ["K", "36f", 0.0307, 0.2968, 0.1451], ["In", "12c", 0, 0, 0.2003], ["In", "18e", 0.7923, 0, 0.25], ["In", "36f", 0.01, 0.2941, 0.2196]], "relaxed_in": "r²SCAN", "starting_structure": "a calculated one from the Materials Project"}, "values": {"band_gap_eV": 0.0, "band_gap_with_spin_orbit_eV": null}, "ground_state": {"method": "r²SCAN", "program": "dft", "energy_above_hull_meV_per_atom": 0, "band_gap_eV": 0.0, "magnetic_order": "none"}, "notes_on_the_results": {"notes": ["HSE06 with spin–orbit coupling wasn't run, since so plain a metal would have no gap with it either.", "The remaining notes are on the crystal's structure and ground state.", "The ground state's Fermi level lies about 0.3 eV above a gap of about 0.5 eV, with 2 electrons between them for every 38 atoms."]}, "run_times": {"this_property": ["HSE06 single point with band energies (38 atoms, 4 k-points, bands at 6 k-points): 4.0 min on 32 vCPUs (Intel Xeon)."]}}